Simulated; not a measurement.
{"formula": "SrCa6Ag2", "space_group": "C2/m", "property": "surface energy and work function", "of": {"face": "(2 0 -1)", "termination": "Ca, with Ca at 0.79 Å and Ca at 0.90 Å beneath it as cut"}, "method": {"name": "r²SCAN on a slab", "program": "dft", "known_error": "In our r²SCAN tests, work functions were 0.2 eV too low on average and up to 0.7 (37 faces of 16 crystals), and five elements' mean surface energies within 21% of measurement; compounds' are untested."}, "notes": ["The surface stress is rough: in our test on one face of a metal, it went from 0.8 to 1.9 N/m with the mesh and the thickness.", "The cut breaks 21.6 Ca–Ca (3.98 to 4.03 Å) and 3.9 Sr–Ca (4.08 Å) bonds per nm², for the two new faces together.", "The slab is bare and stoichiometric. A learned potential (PET-OMat) chose its cut and starting positions, from which r²SCAN relaxed it. A reconstruction may have been missed, and no other thickness was tried."], "values": {"surface_energy_J_per_m2": 0.47, "work_function_eV": 2.86, "tensile_surface_stress_averaged_over_directions_N_per_m": 0.3, "outer_atoms_move_out_from_slab_middle_A": {"Ca": -0.05}}, "structure": {"cell": {"a": 13.42, "b": 4.132, "c": 12.413, "beta": 106.47}, "sites": [["Sr", "2a", 0, 0, 0], ["Ca", "4i", 0.1552, 0, 0.5501], ["Ca", "4i", 0.2412, 0, 0.8603], ["Ca", "4i", 0.485, 0, 0.7139], ["Ag", "4i", 0.1915, 0, 0.2954]], "relaxed_in": "r²SCAN", "starting_structure": "a calculated one from the Alexandria database", "slab": {"atoms": 18, "thickness_A": 13.0, "surface_cell": {"a": 4.13, "b": 12.5, "gamma": 80.5}}}, "ground_state": {"method": "r²SCAN", "program": "dft", "energy_above_hull_meV_per_atom": 17, "magnetic_order": "none"}, "run_times": {"this_property": ["The learned potential PET-OMat, first guess at the structure, which DFT may not use (9 atoms): 9 s on 4 vCPUs (AMD EPYC).", "The learned potential PET-OMat, screening and relaxations of candidate slabs, 3 runs (at most 112 atoms): from 24 s (1 face) to 6.0 min (16 faces) on 16 vCPUs (AMD EPYC), summing to 7.3 min.", "r²SCAN relaxation in a fixed cell, 5 runs (cell with vacuum): from 20 s (18 atoms, 27 k-points, 4 steps) to 2.1 min (45 atoms, 9 k-points, 4 steps) on 16 vCPUs, summing to 6.3 min.", "r²SCAN single point, 9 runs: from 26 s (18 atoms, 70 k-points, cell with vacuum) to 3.5 min (18 atoms, 420 k-points) on 16 vCPUs, summing to 13 min.", "Together these used 7.0 vCPU-hours.", "These runs were for 5 cuts of its faces together."]}}